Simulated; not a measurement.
{"formula": "CePaCo2P2", "space_group": "P-3m1", "property": "electric field gradients and quadrupole couplings", "method": {"name": "r²SCAN", "program": "dft", "known_error": "In our tests on 74 crystals, none a known magnet or with a U, 83 quadrupole couplings lay typically 10% from the measured ones, but small ones can be far off, and in four salts with nearly degenerate d orbitals Fe's Mössbauer splittings were mostly 1.6 to 3 times too large."}, "notes": ["The gradients are for atoms at rest. Vzz is the tensor's principal value of largest size. A coupling is the size of eQVzz/h, for the isotope's tabulated quadrupole moment Q (Stone, IAEA, INDC(NDS)-0833, 2021).", "Spin–orbit coupling is left out, which can move the gradients at and beside Ce and Pa. In our tests it moved some heavy elements' by next to nothing, and Bi's in Bi₂Se₃ by over half.", "The gradients are those of the magnetic state, whose order, uneven filling of the orbitals or slight distortion can give a site a gradient or an asymmetry that the structure's symmetry forbids. Where it makes a site's atoms differ, the largest is given. An NQR line leaves out the hyperfine field of that order, which would split it.", "The remaining notes are on the crystal's structure and ground state.", "Few compounds of Pa have been made, so a missing competing phase is likelier than usual.", "r²SCAN leaves the 4f electron of trivalent Ce at the Fermi level, which can make an insulator a metal. A partly filled 4f shell has several states in r²SCAN, and a calculation can end in one that is up to 0.1 eV per atom above the lowest. r²SCAN puts the magnetic metals Cr, Fe and Co too low in energy beside many of their compounds, so one that has been made can seem unstable, most of all where that element is among its competing phases.", "DFT can miss strong correlation in the 5f bands of protactinium, so the real states at the Fermi level may be quite different.", "r²SCAN can give a metal moments that are too large, or that the real one lacks, and can choose the wrong order."], "caution": "Some of these results are doubtful; see the notes after them.", "structure": {"cell": {"a": 3.88, "c": 7.811}, "sites": [["Ce", "1a", 0, 0, 0], ["Pa", "1b", 0, 0, 0.5], ["Co", "2d", "1/3", "2/3", 0.2827], ["P", "2d", "1/3", "2/3", 0.7555]], "relaxed_in": "r²SCAN", "starting_structure": "a calculated one from the Alexandria database"}, "values": {"sites": {"Ce": {"Vzz_1e21_V_per_m2": null}, "Pa": {"Vzz_1e21_V_per_m2": null}, "Co": {"Vzz_1e21_V_per_m2": 6.86, "asymmetry": 0.0, "Vzz_axis": "along c", "isotope": "59Co", "quadrupole_coupling_size_MHz": 69.7, "highest_NQR_line_MHz": 14.9}, "P": {"Vzz_1e21_V_per_m2": -0.66, "asymmetry": 0.0}}}, "ground_state": {"method": "r²SCAN", "program": "dft", "energy_above_hull_meV_per_atom": 14, "magnetic_order": "antiferromagnetic"}, "notes_on_the_results": {"notes": ["In 10²¹ V/m², Vzz comes out as −0.83 (asymmetry 0.00) at Ce and −18.3 (asymmetry 0.00) at Pa. That isn't given as a value, since the f shell may be partly filled, and this calculation can't be relied on for which of its orbitals are filled.", "By Löwdin's projections, Co's d orbitals hold 7.92 electrons, and dxy + dx²−y² − (dxz + dyz)/2 − dz² is −0.05, with z along the axis of Vzz. These counts move charge from anions to cations, so they compare only between sites with like neighbours, and to about 0.03 electron. A positive imbalance makes Vzz more positive, but uneven p orbitals, which aren't counted, often outweigh it.", "At P, a coarser mesh of k-points may change the gradient by up to a quarter, or by 0.04 × 10²¹ V/m² where it is small."]}, "run_times": {"this_property": ["r²SCAN single point with electric field gradients, 2 runs (12 atoms, spin-polarised): 61 s (676 k-points) and 1.8 min (1,024 k-points) on 16 vCPUs (Intel Xeon).", "r²SCAN single point (12 atoms, 676 k-points, spin-polarised): 51 s on 16 vCPUs (Intel Xeon).", "Together these used 58 vCPU-minutes."]}}